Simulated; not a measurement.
{"material": "amorphous Si₅₄N₂₁H₁₄C₁₁ at 2.229 g/cm³", "family": "covalent amorphous films", "design": {"base": "Si", "second": "N", "second_percent": 21, "third": "C", "third_percent": 11, "fourth": "H", "fourth_percent": 14, "packing": 88}, "nominal_atomic_percent": {"C": 11.0, "H": 14.0, "N": 21.0, "Si": 54.0}, "method": "One cell of this glass, which learned potentials quenched from the melt and DFT then relaxed. One cell's values scatter about the glass's. Springs hindered gas molecules from forming while it was hot, and where there is Si they also hinder any O from bonding to C or H. The density is an input. So fast a quench leaves far more dangling bonds than a real film has, and the composition may really crystallise or unmix. VASP then calculated the cells in r²SCAN+rVV10 at one k-point, without spin. A cell counts as relaxed if no force is over 0.15 eV/Å. A learned potential proposes how the ions follow a strain or a field, and directions in which it slides are pinned. That can leave one cell's modulus a fifth too high. The moduli are Voigt's averages, an upper bound. Neighbours are counted within 0.4 Å of the sum of their covalent radii but not across four-membered rings, and their means are over the atoms other than hydrogen. The mean bond length averages each kind of bond's median, and leaves out bonds to hydrogen. The formation energy is from the elements' crystals and molecules, whose runs had their own cutoff and k-meshes, with no correction. The electrons' responses are plain r²SCAN's. The spectrum is of independent electrons on a finer mesh, with the empty bands raised by HSE06's shift. The index is at 633 nm, from ε∞ in a finite field, with that spectrum's dispersion. A defect's absorption can pull a cell's index below √ε∞.", "check_against_measurements": {"summary": "Against measurements on deposited films, at their measured densities, this method's mean error, and its root-mean-square error in a change, were: Young's modulus 15% high and 31% (9 cases, and 4 with no value); index 31% high and 76% (10 cases, and 7 with no value); dielectric constant κ 4% low and 23% (13 cases, and 1 with no value). Over amorphous materials of all sorts, they were 1% high and 2% for 50 bond lengths, and 1% high and 13% for 53 coordination numbers. The index did no better than predicting no change. No formation energy or thermal conductivity was compared.", "properties": {"Young's modulus": {"bar": "missed, with an error in a change of 31%, against a bar of 22% and 143% for predicting no change", "least_change_taken_as_resolved": "37%"}, "dielectric constant κ": {"bar": "missed, with an error in a change of 23%, against a bar of 15% and 40% for predicting no change", "least_change_taken_as_resolved": "27%"}, "mean bond length": {"bar": "missed, with an error in a change of 2.7% among films, against a bar of 2% and 22% for predicting no change", "least_change_taken_as_resolved": "4%"}, "mean coordination number": {"bar": "missed, with an error in a change of 13% (15% among films), against a bar of 10% and 69% for predicting no change", "least_change_taken_as_resolved": "17%"}}, "failed": {"refractive index": "an error in a change of 76%, against a bar of 3.5% and 18% for predicting no change"}}, "atoms_in_the_cell": {"C": 12, "H": 16, "N": 24, "Si": 61}, "density_g_per_cm3": 2.229, "youngs_modulus_gpa": 116.549, "mean_coordination": 3.68, "mean_bond_length_angstrom": 2.02, "formation_energy_ev_per_atom": -0.184, "pressure_gpa": -3.926, "static_dielectric_constant": 11.514, "refractive_index": 3.037, "bulk_modulus_gpa": 63.071, "shear_modulus_gpa": 48.887, "electronic_dielectric_constant": 8.452, "hse06_gap_between_levels_at_gamma_ev": 0.935, "failures": [], "structure_from_the_learned_potential": {"cubic_cell_side_angstrom": 11.807, "positions_angstrom": {"C": [[9.66, 9.195, 1.5], [4.185, 6.628, 5.048], [0.757, 3.244, 2.187], [7.09, 9.343, 11.404], [1.649, 1.605, 4.796], [9.382, 7.283, 10.899], [8.953, 9.91, 4.257], [10.856, 8.982, 2.135], [2.692, 1.521, 0.663], [2.708, 0.836, 1.828], [0.56, 5.478, 5.675], [3.391, 7.716, 5.229]], "H": [[9.067, 8.305, 6.49], [8.149, 6.1, 6.853], [5.167, 7.947, 7.747], [3.695, 5.053, 9.298], [10.802, 8.184, 8.798], [2.517, 10.188, 0.093], [6.754, 8.562, 10.707], [6.175, 10.63, 5.407], [6.976, 10.265, 10.825], [5.151, 10.134, 8.807], [11.792, 8.57, 10.902], [2.446, 11.425, 9.159], [3.383, 1.277, 11.659], [10.663, 4.416, 7.697], [5.546, 0.995, 8.035], [7.119, 9.083, 7.322]], "N": [[2.91, 5.366, 2.482], [1.177, 7.946, 3.646], [2.05, 10.363, 4.922], [3.731, 2.839, 8.003], [5.128, 2.097, 5.649], [4.477, 8.498, 0.412], [1.743, 7.788, 0.819], [2.889, 9.214, 7.862], [11.75, 6.084, 2.277], [0.679, 8.336, 6.229], [6.642, 11.507, 5.192], [3.161, 9.672, 2.535], [6.839, 8.681, 2.344], [10.137, 1.747, 2.989], [9.956, 4.428, 3.403], [8.69, 6.516, 2.057], [5.407, 10.956, 1.49], [4.162, 0.045, 4.033], [1.322, 4.735, 4.629], [3.354, 0.191, 6.788], [5.795, 6.027, 2.53], [0.748, 10.925, 7.206], [7.598, 7.117, 4.54], [10.334, 7.186, 4.409]], "Si": [[5.868, 9.316, 1.017], [3.926, 11.27, 2.417], [6.797, 1.896, 2.739], [11.146, 0.389, 2.506], [1.241, 4.934, 2.904], [7.024, 11.741, 1.567], [8.779, 6.052, 0.353], [6.307, 3.831, 10.208], [1.663, 3.122, 0.508], [2.55, 8.954, 3.999], [0.464, 2.117, 6.34], [8.44, 0.621, 11.467], [9.103, 3.952, 4.895], [10.78, 10.145, 3.723], [6.299, 6.127, 10.765], [7.17, 7.066, 2.848], [8.955, 8.979, 11.56], [11.062, 7.541, 10.119], [0.206, 7.235, 4.979], [10.62, 3.259, 2.278], [4.382, 5.577, 3.466], [8.469, 8.975, 7.988], [0.513, 7.735, 2.051], [9.536, 3.836, 0.077], [8.962, 8.13, 4.91], [8.284, 6.719, 9.444], [2.309, 6.604, 11.356], [4.574, 3.652, 4.963], [11.016, 4.189, 6.262], [8.176, 9.856, 2.526], [8.379, 11.453, 5.293], [2.81, 0.111, 5.126], [2.324, 7.929, 6.824], [4.416, 8.847, 8.662], [11.258, 1.499, 9.825], [0.074, 3.65, 10.617], [8.542, 3.954, 9.583], [2.324, 3.371, 5.093], [2.925, 9.043, 0.94], [2.178, 3.422, 7.423], [5.112, 5.425, 6.325], [7.09, 3.247, 0.74], [0.727, 5.765, 9.718], [8.928, 1.51, 9.279], [9.835, 10.76, 10.367], [4.368, 7.599, 10.705], [3.295, 4.874, 0.814], [5.596, 0.896, 4.497], [10.761, 0.402, 0.102], [8.751, 1.741, 4.058], [9.177, 11.378, 7.651], [7.44, 5.678, 5.61], [10.133, 6.084, 3.005], [2.394, 10.899, 7.784], [11.423, 0.343, 7.706], [1.309, 1.549, 2.948], [5.74, 5.117, 1.01], [4.462, 1.498, 7.173], [4.677, 4.224, 8.53], [0.53, 10.015, 5.716], [1.584, 5.704, 7.417]]}}, "structure_relaxed_by_dft": {"cubic_cell_side_angstrom": 11.807, "positions_angstrom": {"C": [[9.639, 9.268, 1.481], [4.21, 6.648, 5.053], [0.794, 3.267, 2.189], [7.036, 9.289, 11.407], [1.65, 1.62, 4.794], [9.415, 7.326, 10.927], [8.955, 9.891, 4.316], [10.821, 9.011, 2.121], [2.713, 1.533, 0.636], [2.74, 0.878, 1.828], [0.592, 5.514, 5.677], [3.422, 7.754, 5.218]], "H": [[9.097, 8.169, 6.53], [8.205, 5.969, 6.817], [4.973, 7.808, 7.795], [3.658, 5.076, 9.25], [10.575, 8.068, 8.622], [2.507, 10.221, 0.052], [6.705, 8.397, 10.845], [6.13, 10.61, 5.581], [6.851, 10.125, 10.726], [5.258, 10.053, 8.678], [11.779, 8.734, 10.568], [2.442, 11.48, 9.193], [3.36, 1.226, 11.614], [10.731, 4.476, 7.722], [5.556, 0.995, 8.064], [6.932, 7.993, 7.1]], "N": [[2.965, 5.395, 2.48], [1.162, 7.993, 3.65], [2.053, 10.38, 4.942], [3.73, 2.847, 8.005], [5.148, 2.077, 5.657], [4.445, 8.504, 0.448], [1.706, 7.827, 0.807], [2.874, 9.273, 7.849], [11.772, 6.1, 2.306], [0.69, 8.371, 6.244], [6.623, 11.459, 5.306], [3.109, 9.719, 2.524], [6.88, 8.669, 2.34], [10.166, 1.726, 2.996], [10.014, 4.405, 3.446], [8.772, 6.507, 2.067], [5.406, 10.948, 1.535], [4.173, 0.025, 4.056], [1.382, 4.781, 4.631], [3.35, 0.22, 6.805], [5.853, 6.017, 2.485], [0.726, 10.99, 7.219], [7.64, 7.055, 4.523], [10.356, 7.188, 4.442]], "Si": [[5.855, 9.311, 1.039], [3.917, 11.3, 2.427], [6.793, 1.93, 2.813], [11.165, 0.377, 2.447], [1.293, 4.955, 2.913], [7.0, 11.776, 1.616], [9.208, 6.069, 0.445], [6.209, 3.79, 10.197], [1.737, 3.154, 0.514], [2.554, 8.986, 3.999], [0.52, 2.181, 6.321], [8.33, 0.75, 11.465], [9.138, 3.909, 4.918], [10.779, 10.174, 3.748], [6.12, 6.121, 10.656], [7.216, 7.047, 2.826], [8.916, 9.041, 11.521], [11.025, 7.595, 9.97], [0.231, 7.265, 4.992], [10.663, 3.248, 2.292], [4.451, 5.578, 3.462], [8.079, 8.431, 7.982], [0.501, 7.76, 2.056], [9.773, 3.868, 0.075], [8.964, 8.098, 4.941], [8.218, 6.544, 9.628], [2.275, 6.651, 11.346], [4.623, 3.618, 4.924], [11.055, 4.226, 6.277], [8.17, 9.894, 2.561], [8.356, 11.422, 5.376], [2.809, 0.132, 5.139], [2.344, 7.972, 6.812], [4.366, 8.854, 8.673], [11.319, 1.616, 9.852], [0.139, 3.744, 10.643], [8.48, 4.096, 9.708], [2.378, 3.402, 5.103], [2.892, 9.086, 0.933], [2.179, 3.433, 7.415], [5.112, 5.404, 6.31], [7.116, 3.169, 0.689], [0.732, 5.84, 9.679], [8.976, 1.782, 9.35], [9.525, 10.883, 10.226], [4.308, 7.661, 10.703], [3.334, 4.934, 0.797], [5.624, 0.845, 4.53], [10.68, 0.427, 0.002], [8.776, 1.707, 4.071], [9.218, 11.686, 7.808], [7.455, 5.613, 5.574], [10.181, 6.062, 3.079], [2.379, 10.953, 7.81], [11.471, 0.494, 7.707], [1.323, 1.56, 2.937], [5.785, 5.114, 0.935], [4.477, 1.509, 7.19], [4.667, 4.253, 8.487], [0.541, 10.052, 5.746], [1.66, 5.724, 7.418]]}}, "run_times": ["melt and quenches on learned NEPs in LAMMPS, and an anneal on PET-MAD-S 1.6, 6 runs (109 to 115 atoms): 5,605 to 8,294 s each on 4 vCPUs (AMD EPYC).", "r²SCAN+rVV10 relaxation in VASP, 6 runs (109 to 115 atoms): 547 to 1,495 s each on 16 vCPUs (AMD EPYC, Intel Xeon).", "r²SCAN response to a field in VASP, with no result, 2 runs: 112 to 125 s each on 16 vCPUs (AMD EPYC).", "r²SCAN+rVV10 elastic constants in VASP, 6 runs (109 to 115 atoms): 1,072 to 2,529 s each on 16 vCPUs (AMD EPYC).", "HSE06 levels in VASP, 4 runs (109 to 115 atoms): 127 to 873 s each on 16 vCPUs (AMD EPYC).", "r²SCAN optical spectrum in VASP, 4 runs (109 to 115 atoms): 680 to 1,106 s each on 16 vCPUs (AMD EPYC).", "r²SCAN response to a field in VASP, 2 runs (113 to 115 atoms): 2,713 to 2,726 s each on 16 vCPUs (AMD EPYC).", "r²SCAN+rVV10 force constants in VASP, 2 runs (113 to 115 atoms): 722 to 829 s each on 16 vCPUs (AMD EPYC).", "r²SCAN response to a field in VASP (again, by damped steps, as the Born charges had missed their sum rule) (115 atoms): 7,722 s on 16 vCPUs (AMD EPYC)."]}